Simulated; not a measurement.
{"formula": "LaRuSn2", "space_group": "Cmcm", "property": "optical response and colour of a metal", "method": {"name": "r²SCAN", "program": "dft", "known_error": "In our tests on 21 metals, its reflectance near 633 nm missed the measured one by 4 percentage points in the median, but by 19 to 28 in copper, TiN and AuAl₂, and in an earlier test by 38 in VN."}, "notes": ["The spectrum is that of independent particles, without local fields or spin–orbit coupling. The free electrons' damping isn't calculated, but taken as 0.1 eV. The transitions between bands are smeared by 0.1 eV, and their lifetimes, which would smooth peaks and dips, are left out.", "A reflectance is a flat surface's at normal incidence, and the colour is that of its mirror reflection in daylight. They and ε are means over polarisations. The film is free-standing and has that mean ε, and the sunlight is AM1.5G. The sphere is far smaller than the wavelength, and a value for a range is a mean over photon energy.", "r²SCAN misplaces the f levels of La, so the transitions from or to them are unreliable.", "The lowest plasmon is taken as the first energy at which ε₁ rises through zero with an ε₂ under 2, or under 5 if that zero is sharp. The strongest peak of energy loss can lie far higher. Over 8 eV ε₁ often grazes zero, so the plasmon can be many eV wide, and another zero could have counted. Its energy hasn't been tested against measurement."], "caution": "The crystal's structure or ground state is in some doubt; see the notes after the results.", "values": {"unscreened_plasma_energy_of_free_electrons_eV": 3.16, "least_unscreened_plasma_energy_over_polarisations_eV": 2.57, "polarisation_of_plasmon_and_onset": "along a", "lowest_plasmon_eV": 14.55, "interband_onset_eV": null, "reflectance_percent": {"450 nm": 47, "550 nm": 51, "633 nm": 50, "650 nm": 50}, "permittivity_at_633_nm": {"ε1": 4.3, "ε2": 19}, "interband_ε2": {"0.5 eV": 29, "0.75 eV": 20, "1 eV": 20, "1.25 eV": 26, "1.5 eV": 26, "2 eV": 19, "3 eV": 15, "5 eV": 11}, "colour_CIELAB": {"L*": 76, "a*": -1, "b*": 3, "C*": 3}, "sunlight_absorbed_by_an_opaque_piece_percent": 48, "daylight_through_a_10_nm_film_percent": 24, "width_of_hyperbolic_range_eV": 0.0, "absorption_of_a_small_sphere_in_water_um2_per_um3": {"400 to 700 nm": 14, "700 to 1350 nm": 4.7}, "mean_interband_ε2_from_800_to_2500_nm": 23}, "structure": {"cell": {"a": 4.397, "b": 11.239, "c": 7.636}, "sites": [["La", "4c", 0, 0.0673, 0.25], ["Ru", "4c", 0, 0.7868, 0.25], ["Sn", "8f", 0, 0.3499, 0.0505]], "relaxed_in": "r²SCAN", "starting_structure": "a calculated one from the Alexandria database"}, "ground_state": {"method": "r²SCAN", "program": "dft", "energy_above_hull_meV_per_atom": 18, "magnetic_order": "none"}, "notes_on_the_results": {"notes": ["The free electrons' plasma energy is 3.16 eV (4.0 along a, 2.8 along b and 2.6 along c). The plasmon is given for light polarised along a, where the crystal conducts best. That polarisation's ε₁ first rises through zero at 0.89 eV, but with an ε₂ of 16 that is too damped to count as a plasmon. The lowest zero that is sharp, or has little loss, is the plasmon at 14.55 eV.", "Up to 8 eV, the mean ε₂ of the transitions between bands has a local peak of 26 at 1.4 eV. For light polarised along a, the ε₂ of the transitions between bands is already over 1 at 0.3 eV, the lowest energy that is looked at, so no onset is given. A clear window, in which it stays under 1 just above the plasmon, is looked for only where the plasmon lies under 5 eV.", "At 633 nm, depending on the polarisation, it reflects 48% along a, 52% along b and 49% along c, a contrast of 4 points.", "The absorption of a small sphere of it in water has no strong, clear peak between 0.5 and 5 eV, but rises to 50 μm² per μm³ by 5 eV. The sphere's plasmon needs ε₁ near −3.5 and a small ε₂.", "From 3.70 eV to 4.83 eV, ε₁ is negative for one polarisation and positive for another, and that is the widest of several such stretches. But to count as hyperbolic it has to be larger in size than ε₂ in both, and no such range is 0.05 eV wide. Within that stretch it comes nearest at 4.65 eV, where ε is 1.8 + 13i along a, −1.3 + 9.9i along b and 1.1 + 13i along c.", "The remaining notes are on the crystal's structure and ground state.", "Learned potentials relaxed some other structures of this formula and put them higher, and DFT didn't calculate them, so one may still be lower."]}, "run_times": {"this_property": ["r²SCAN single point with independent-particle optics (8 atoms, 320 k-points, 80-point k-mesh for the optics, 144 bands, k·p interpolation between the k-points): 89 s on 4 vCPUs (AMD EPYC)."]}}